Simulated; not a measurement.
{"formula": "BiRhSe", "space_group": "P2_13", "property": "point defect", "of": {"defect": "As on Se's site"}, "method": {"name": "HSE06 supercell at one k-point, with the atoms held where r²SCAN left them after a search in PBEsol, and corrected for its size", "program": "VASP 6.6.1, with our DFT code for the band gap and the permittivities, and pydefect 0.10.1 for the correction", "known_error": "Only two deep acceptors' levels were checked, which were 0.06 and 0.13 eV deeper than measured."}, "notes": ["This method can miss carriers that trap themselves on low-spin Co in its oxides, so it may miss one on Rh here, and a shallow level may in truth be deep.", "Only the nearest neighbours are listed, so longer bonds may be left out.", "A shallow level's depth isn't the hybrid's own, since the model takes its mass and permittivity from the study in r²SCAN.", "The remaining notes are on the crystal's structure and ground state.", "The ground state's two gaps alone don't show whether spin–orbit coupling has inverted the bands.", "Without spin–orbit coupling, the gap in r²SCAN of a compound of Pb, Bi or Po can be far wider than the real one, as it is in PbTe and Bi₂Te₃.", "With spin–orbit coupling a gap in r²SCAN is usually too narrow, unless the bands are inverted, so it needn't be nearer the real one than the gap without."], "caution": "Some of these results are doubtful; see the notes after them.", "structure": {"cell": {"a": 6.34}, "sites": [["Bi", "4a", 0.3709, 0.3709, 0.3709], ["Rh", "4a", 0.0127, 0.0127, 0.0127], ["Se", "4a", 0.6219, 0.6219, 0.6219]], "relaxed_in": "r²SCAN", "starting_structure": "a calculated one from the Materials Project"}, "values": {"host_band_gap_eV": 0.7, "stable_charges": [0, -1], "transition_levels": [{"charges": "0/-1", "above_valence_band_eV": 0.0, "below_conduction_band_eV": 0.7, "kind": "shallow acceptor"}]}, "ground_state": {"method": "r²SCAN", "program": "our DFT code", "energy_above_hull_meV_per_atom": 0, "magnetic_order": "none"}, "notes_on_the_results": {"notes": ["Charges from +1 to −1 were calculated, in a supercell of 48 atoms whose images lie 11.0 Å apart. There, at one k-point, VASP relaxed six defect structures with PBEsol, and then, with r²SCAN, the best at each charge that the defect held. A relaxation stops, often at its first step in the second functional, once it is predicted to gain under 4 meV more in the first or 8 meV in the second, and that gain is counted. One that runs out of steps may have up to 50 meV left. The size correction (after Kumagai and Oba) uses a static permittivity of 35.", "VASP then ran HSE06 on two of the defect's structures and on the perfect cell, with the atoms held. Those are the states that were stable in r²SCAN or might become so, and the hybrid hasn't tested any other charge. The valence-band top is the perfect cell's highest level, moved by r²SCAN's step from its k-point to the true top, and the gap of 0.7 eV is HSE06's by our DFT code. These values leave out spin–orbit coupling, which narrows the ground state's gap by 0.11 eV.", "As the Fermi level rises through the gap, the defect's charge goes from 0 to −1. (0/−1) is shallow: no deeper state of its hole was found, and a hydrogen-like model with a calculated band mass of 0.34 free-electron masses binds it by under 0.01 eV. No positive state was found to be stable in the gap.", "Counting from the valence-band top, the study from r²SCAN's energies, in the same gap, has (0/−1) shallow, under 0.01 eV from its own band's edge by a hydrogen-like model.", "At a charge of −1, it has 3 Rh at 2.52 Å and 1 Bi at 2.73 Å, where Se had 3 Rh at 2.56 Å and 1 Bi at 2.76 Å.", "In HSE06 some of the charge is in a band at a charge of 0, so that state is left out.", "These further numbers aren't settled. A state at a charge of 0 isn't counted, since some of the charge is in a band. If it is counted, then by HSE06's own states, at 0 and −1, (0/−1) lies 0.06 eV above the valence-band top. The energy of so spread a hole depends on the cell. At its one k-point, the perfect crystal's highest filled level lies 0.27 eV below the valence-band top, and the hole gains up to 0.13 eV by exchange with itself."]}, "run_times": {"this_property": ["Our DFT code, HSE06 single point with band energies (12 atoms, 54 k-points, bands at 4 k-points): 3.2 min on 16 vCPUs (Intel Xeon).", "Our DFT code, HSE06 single point (12 atoms, 54 k-points): 29 s on 16 vCPUs (Intel Xeon).", "Our DFT code, r²SCAN single point with band energies (12 atoms, 5×5×5 k-mesh, bands at 4 k-points): 16 s on 4 vCPUs (Intel Xeon).", "Our DFT code, r²SCAN DFPT Γ-point phonons, permittivity and Born charges with their ground state (12 atoms, 250 k-points, 360-point k-mesh for the field's response in a reduced basis): 33 min on 16 vCPUs (Intel Xeon).", "pydefect, finite-size charge corrections, 6 runs: 2 to 3 s each on 4 vCPUs (AMD EPYC), summing to 14 s.", "Its runs, timed or not, include those on the perfect crystal, and the semilocal search for the defect's structures."]}}